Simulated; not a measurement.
{"formula": "K2U3O8(IO3)4", "space_group": "P-1", "property": "refractive index and optical absorption", "method": {"name": "r²SCAN by independent particles, moved to HSE06's gap, without excitons, local fields, phonons or spin–orbit coupling", "program": "dft", "known_error": "In our tests on 54 crystals with direct gaps over 1.2 eV, it missed the refractive index measured below the gap by 3% on average, while Abbe numbers were about a quarter too high, and absorption near the edge was often only half the measured."}, "notes": ["The onsets share the error of HSE06's gap.", "Coordinates of k are in the reciprocal axes of the conventional cell.", "The remaining notes are on the crystal's structure and ground state.", "Where empty 5f levels set the gap, that in r²SCAN can be far narrower than a hybrid functional's, and we haven't tested it against measurement.", "With spin–orbit coupling a gap in r²SCAN is usually too narrow, so it needn't be nearer the real one than the gap without."], "caution": "Some of these results are doubtful; see the notes after them.", "values": {"refractive_index_at_long_wavelengths": 1.9, "electronic_permittivity": 3.63, "refractive_index_at_589_nm": 1.95, "refractive_index_at_589_nm_by_polarisation": {"nearly perpendicular to the ab plane": 1.85, "at 37° from b": 1.99, "at 38° from a": 2.0}, "birefringence_at_long_wavelengths": 0.14, "birefringence_at_589_nm": 0.15, "abbe_number": 28, "onset_of_direct_absorption_at_1_per_μm_eV": 4.11, "onset_above_band_gap_eV": 0.06, "onset_of_direct_absorption_at_10_per_μm_eV": 4.68, "direct_absorption_at_589_nm_per_μm": 0, "efficiency_of_an_ideal_solar_cell_0.5_μm_thick_by_direct_absorption_percent": 0.0}, "structure": {"cell": {"a": 7.058, "b": 7.879, "c": 9.078, "alpha": 92.89, "beta": 105.37, "gamma": 91.31}, "sites": [["K", "2i", 0.25, 0.603, 0.8376], ["U", "1a", 0, 0, 0], ["U", "2i", 0.4503, 0.0843, 0.8074], ["I", "2i", 0.123, 0.797, 0.3786], ["I", "2i", 0.2923, 0.3471, 0.4357], ["O", "2i", 0.0432, 0.2832, 0.4405], ["O", "2i", 0.0472, 0.2149, 0.0816], ["O", "2i", 0.0855, 0.5919, 0.2798], ["O", "2i", 0.1077, 0.1052, 0.7099], ["O", "2i", 0.2267, 0.9044, 0.2361], ["O", "2i", 0.3088, 0.9858, 0.9856], ["O", "2i", 0.347, 0.5283, 0.5719], ["O", "2i", 0.4269, 0.1878, 0.558], ["O", "2i", 0.4282, 0.8692, 0.7246], ["O", "2i", 0.4697, 0.302, 0.8857]], "relaxed_in": "r²SCAN", "starting_structure": "a measured one from the Crystallography Open Database"}, "ground_state": {"method": "r²SCAN", "program": "dft", "energy_above_hull_meV_per_atom": 0, "magnetic_order": "none"}, "notes_on_the_results": {"notes": ["Every transition is moved up by 1.70 eV, which makes the least direct gap 4.06 eV, as in HSE06. That is also its band gap, to within 0.02 eV.", "The transition across r²SCAN's least direct gap, at a point near k = (−0.01, 0.1, 0.21), is forbidden or nearly so: its Kane energy 2|p|²/m is under 0.01 eV. The first transition at that point whose mean Kane energy is 1 eV or more lies 2.77 eV higher.", "Some polarisation reaches 1 per μm at 4.09 eV, and at 4.86 eV all of them do, a spread of 0.77 eV. The first polarisation lies at 4° from a and the last at 28° from b, 89° apart.", "Up to 11 eV, the mean ε₂, smoothed by 0.1 eV, has peaks of 2.2 at 4.9 eV, 3.8 at 6.9 eV and 3.6 at 8.3 eV.", "Local fields, which are strong in a molecule or a molecular ion, would lower the index most along its bonds, and can halve the birefringence. With an empty 5f shell, the real absorption can begin far under HSE06's gap. UO₃'s begins about 1 eV under it (Wei et al., Chem. Sci. 16, 6744, 2025), and uranyl salts absorb from 2.5 eV (Skrodzki et al., Sci. Rep. 8, 11629, 2018), though our HSE06 gives UO₂F₂ a gap of 5.0 eV. If p, d or f levels of uranium and I form a band edge, spin–orbit coupling mixes them, which can brighten a weak or forbidden transition, though not one that parity forbids, and can shrink the spread between polarisations. r²SCAN misplaces the f levels of uranium, so the transitions from or to them are unreliable.", "Spin–orbit coupling, which is left out, narrows the least direct gap by 0.36 eV, and may move the onsets by as much.", "A uranyl group also absorbs light from about 2.5 eV (Skrodzki et al., 2018, Sci. Rep. 8, 11629), by an excitation within the group, which a band gap leaves out."]}, "run_times": {"this_property": ["HSE06 single point with band energies (29 atoms, 24 k-points, bands at 5 k-points): 5.0 min on 32 vCPUs (AMD EPYC).", "r²SCAN single point with independent-particle optics, 2 runs (29 atoms, 36 k-points): 36 s (1 k-point for the optics, 80 empty bands) and 6.9 min (134 empty bands, k·p interpolation between the k-points) on 16 vCPUs (AMD EPYC).", "Together these used 4.7 vCPU-hours."]}}